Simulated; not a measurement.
{"formula": "CaHCl3", "space_group": "P2_1/c", "property": "band gap", "method": {"name": "HSE06, without phonons or spin–orbit coupling, but for the values that name the coupling", "program": "dft"}, "notes": ["Coordinates of k are in the reciprocal axes of the conventional cell."], "caution": "The crystal's structure or ground state is in some doubt; see the notes after the results.", "values": {"band_gap_eV": 7.19, "gap_type": "direct", "valence_top_at": "Γ", "conduction_bottom_at": "Γ", "least_direct_gap_eV": 7.19, "band_gap_with_spin_orbit_eV": 7.19}, "structure": {"cell": {"a": 6.486, "b": 7.093, "c": 10.36, "beta": 117.97}, "sites": [["Ca", "4e", 0.1515, 0.1355, 0.2099], ["H", "4e", 0.3085, 0.5524, 0.0855], ["Cl", "4e", 0.122, 0.1659, 0.9341], ["Cl", "4e", 0.2486, 0.6446, 0.9256], ["Cl", "4e", 0.3974, 0.0107, 0.7377]], "relaxed_in": "r²SCAN+rVV10", "starting_structure": "a calculated one from the Alexandria database"}, "ground_state": {"method": "r²SCAN+rVV10", "program": "dft", "energy_above_hull_meV_per_atom": 37, "band_gap_eV": 6.2, "magnetic_order": "none"}, "notes_on_the_results": {"notes": ["The valence bands are as high at a point near k = (0.21, 0, −0.2), to within 0.01 eV.", "Spin–orbit coupling doesn't change the gap in r²SCAN on this structure, and so is taken not to change HSE06's.", "The remaining notes are on the crystal's structure and ground state.", "The crystal's relaxation moved far from the starting structure.", "The crystal's strongest bonds, judged by their lengths, formed layers before its relaxation, and now form a three-dimensional network."], "on_the_method": {"known_error": "In our tests on 19 halides to which it gave over 6 eV, HSE06 was 2 eV narrower than the measured gap on average."}}, "run_times": {"this_property": ["HSE06 single point with band energies (20 atoms, 12 k-points, bands at 10 k-points): 19 s on 16 vCPUs (Intel Xeon).", "r²SCAN single point (20 atoms, 24 k-points): 5 s on 4 vCPUs (AMD EPYC).", "r²SCAN single point (20 atoms, 90 k-points): 6 s on 16 vCPUs (Intel Xeon).", "r²SCAN single point with band energies, 3 runs (20 atoms, 24 k-points): from 10 s (bands at 26 k-points) to 19 s (bands at 81 k-points) on 16 vCPUs (Intel Xeon), summing to 44 s.", "r²SCAN+SOC single point with band energies (20 atoms, 24 k-points, with a search for the band edges over many further k-points): 11 s on 16 vCPUs (AMD EPYC).", "Together these used 22 vCPU-minutes.", "Of these, the runs added for a study of the band edges with spin–orbit coupling (methods run: r²SCAN, r²SCAN+SOC) used 17 vCPU-minutes.", "A calculation may also rest on runs that weren't added for it."]}}